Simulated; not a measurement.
{"formula": "Ni5Te", "space_group": "C2/m", "property": "relaxed structure and formation energy", "method": {"name": "r²SCAN", "program": "dft", "known_error": "On magnetic metals in our tests, it missed measured formation enthalpies by 0.08 eV per atom and volumes by 2% on average. Its competing phases and elements may have used any of our builds. Put on one zero, their energies agreed within 0.13 meV per atom in nine of ten, but about one magnetic run in fifty ended in another state."}, "notes": ["A learned potential took the relaxation's first steps, and DFT finished it. No distortion of lower symmetry was looked for, except any that an order of spins or orbitals brings, so the crystal may be unstable against one.", "The values with spin–orbit coupling rest on a further run, with no atom moved and the spins started along c. All the others leave it out.", "The hull is built from a list of measured and predicted phases of these elements, in the same method. Most of those were relaxed by a learned potential and then loosely by DFT, which in a few left the potential's cell as it was.", "In our tests the cohesive energies of 22 transition metals missed by 0.4 eV per atom on average, and a compound carries its elements' errors in proportion.", "The states at the Fermi level are averaged over about 0.1 eV.", "A label such as Ni1 counts that element's sites, in the structure's order.", "The formation energy is relative to ferromagnetic fcc Ni and trigonal Te.", "Our list of phases has no other structure of this formula, so none was compared."], "caution": "Some of these results are doubtful; see the notes after them.", "structure": {"cell": {"a": 8.004, "b": 3.659, "c": 5.151, "beta": 108.48}, "sites": [["Ni", "2a", 0, 0, 0], ["Ni", "4i", 0.3287, 0, 0.1538], ["Ni", "4i", 0.3338, 0, 0.6802], ["Te", "2c", 0, 0, 0.5]], "relaxed_in": "r²SCAN", "before_relaxation": {"source": "a calculated one from the Alexandria database", "space_group": "C2/m", "cell": {"a": 8.101, "b": 3.699, "c": 5.206, "beta": 108.56}, "sites": [["Ni", "2a", 0, 0, 0], ["Ni", "4i", 0.3287, 0, 0.1546], ["Ni", "4i", 0.3338, 0, 0.6802], ["Te", "2c", 0, 0, 0.5]]}}, "values": {"formation_energy_eV_per_atom": 0.088, "energy_above_hull_meV_per_atom": 156, "cohesive_energy_eV_per_atom": 4.17, "band_gap_eV": 0.0, "states_at_fermi_level_per_eV_per_atom": 0.93, "unenhanced_sommerfeld_coefficient_mJ_per_K2_per_mol_of_atoms": 2.19, "density_g_per_cm3": 9.77, "volume_Å3_per_atom": 11.92, "magnetic_order": "antiferromagnetic", "kind_of_order_is_decided_in_this_method": false, "net_moment_μB_per_formula_unit": 0.0, "formation_energy_with_spin_orbit_eV_per_atom": 0.094, "band_gap_with_spin_orbit_eV": 0.0, "states_at_fermi_level_with_spin_orbit_per_eV_per_atom": 0.94, "dimensions_of_bonding": 3, "is_polar": false, "nearest_neighbours_Å": {"Ni–Ni": 2.45, "Ni–Te": 2.53}, "neighbours": {"Ni1": "10 Ni (2 at 2.50, 4 at 2.54 and 4 at 2.56 Å) and 2 Te at 2.58 Å", "Ni2": "10 Ni at 2.45 to 2.70 Å and 2 Te at 2.62 Å", "Ni3": "9 Ni at 2.45 to 2.70 Å and 3 Te (1 at 2.53 and 2 at 2.60 Å)", "Te": "12 Ni at 2.53 to 2.62 Å [TeNi₁₂ cuboctahedron]"}, "lowest_mixture_of_other_formulas": [{"formula": "Ni", "share_of_atoms": 0.583}, {"formula": "Ni3Te2", "space_group": "R32", "share_of_atoms": 0.417, "formation_energy_eV_per_atom": -0.162, "structure_is_by_analogy": true}], "energy_above_that_mixture_meV_per_atom": 156}, "notes_on_the_results": {"notes": ["Through its 2 Te, Ni1 shares corners with 22 Ni (Ni–Te–Ni 59 to 180°). Through its 2 Te, Ni2 shares edges with 3 Ni, and corners with 16 Ni (Ni–Te–Ni 59 to 180°). Through its 3 Te, Ni3 shares edges with 5 Ni, and corners with 23 Ni (Ni–Te–Ni 59 to 180°).", "The Ni₃Te₂ in the mixture lies 14 meV per atom below a measured form, which is in space group P2_1/m (COD 1533591).", "The magnetic order is undecided, since the lowest states are too close to rank with confidence. DFT often gives a metal weak moments that the real one lacks, so this one's may not be real."]}, "run_times": {"relaxation_and_ground_state": ["The learned potential PET-OMat, first guess at the structure, which DFT may not use (6 atoms): 9 s on 4 vCPUs (AMD EPYC).", "r²SCAN single point, 9 runs (6 atoms): from 15 s (480 k-points, light settings) to 83 s (480 k-points, spin-polarised, light settings) on 4 vCPUs (Intel Xeon), summing to 5.6 min.", "r²SCAN single point, 15 runs (spin-polarised): from 12 s (12 atoms, 240 k-points, light settings) to 56 s (12 atoms, 784 k-points) on 16 vCPUs (Intel Xeon), summing to 6.3 min.", "r²SCAN relaxation, 3 runs (spin-polarised): from 18 s (6 atoms, 525 k-points, 5 steps) to 1.7 min (12 atoms, 784 k-points, 4 steps) on 16 vCPUs (Intel Xeon), summing to 3.1 min.", "r²SCAN single point with band energies, 3 runs (12 atoms, 784 k-points, spin-polarised): from 91 s (bands at 277 k-points) to 2.1 min (bands at 276 k-points) on 16 vCPUs (Intel Xeon), summing to 5.4 min.", "r²SCAN single point with density of states (12 atoms, 140 k-points, 1,120-point k-mesh for the density of states, spin-polarised): 38 s on 16 vCPUs (Intel Xeon).", "r²SCAN+SOC single point with density of states (12 atoms, 140 k-points, 1,120-point k-mesh for the density of states): 4.4 min on 16 vCPUs (Intel Xeon).", "Together these used 5.7 vCPU-hours."]}}